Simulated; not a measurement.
{"formula": "Ca2MnAlO5", "space_group": "Ima2", "property": "surface energy and work function", "of": {"face": "(1 0 0)", "terminations": ["half a plane of O, with Mn at 0.19 Å beneath it as cut", "half a plane of O, with Ca at 1.43 Å beneath it as cut"]}, "method": {"name": "r²SCAN on a slab", "program": "dft", "known_error": "In our r²SCAN tests on four faces of Fe and Ni, work functions were 0.25 to 1.0 eV too low, and Fe's mean surface energy matched measurement; other magnets' are untested."}, "notes": ["The slab was started in the crystal's magnetic order, and no other was tried at the face.", "The surface stress is rough: in our test on one face of a metal, it went from 0.8 to 1.9 N/m with the mesh and the thickness.", "The moments are sizes, for each element's outermost atoms, however deep those lie. Each is within a sphere whose radius is about 0.4 of its atom's shortest bond, so a change in that bond at the face changes the value by that alone.", "The cut leaves half of one plane on each side, and a face that ends in a whole plane can have very different values.", "The cut breaks 27.4 Ca–O (2.47 to 2.57 Å) and 13.7 Mn–O (1.91 to 2.20 Å) bonds per nm², for the two new faces together.", "The slab's two sides differ, so its energy and stress are their means, and any pair of numbers is in the order of the terminations.", "The slab's atoms weren't shaken in DFT, so any distortion that orders the orbitals at the face may have been missed. In our tests with a U on six faces whose ions have a choice of orbitals, shaking lowered two surface energies, by 12 and 23%.", "The slab is bare and stoichiometric. A learned potential (PET-OMat) chose its cut and starting positions, from which r²SCAN relaxed it, with its middle held. A reconstruction may have been missed, and no other thickness was tried.", "The remaining notes are on the crystal's structure and ground state.", "Without a U, r²SCAN can turn an insulating oxide or halide with moments into a metal.", "r²SCAN can give a metal moments that are too large, or that the real one lacks, and can choose the wrong order."], "caution": "Some of these results are doubtful; see the notes after them.", "structure": {"cell": {"a": 14.661, "b": 5.543, "c": 5.276}, "sites": [["Ca", "8c", 0.1104, 0.0294, 0], ["Mn", "4a", 0, 0, 0.4904], ["Al", "4b", 0.25, 0.5738, 0.0318], ["O", "4b", 0.25, 0.6437, 0.3655], ["O", "8c", 0.0131, 0.7465, 0.2419], ["O", "8c", 0.1474, 0.0698, 0.4619]], "relaxed_in": "r²SCAN", "starting_structure": "a measured one from the Crystallography Open Database", "slab": {"atoms": 72, "thickness_A": 14.7, "surface_cell": {"a": 5.28, "b": 11.09, "gamma": 90.0}}}, "values": {"mean_surface_energy_J_per_m2": 1.91, "work_function_eV": [4.01, 3.95], "mean_tensile_surface_stress_averaged_over_directions_N_per_m": 0.4, "outer_atoms_move_out_from_slab_middle_A": [{"O": -0.12}, {"O": -0.37}], "moment_within_spheres_of_topmost_atoms_μB": [{"Mn": 3.42}, {"Mn": 3.29}], "their_moment_within_spheres_in_the_crystal_μB": [{"Mn": 3.28}, {"Mn": 3.28}]}, "ground_state": {"method": "r²SCAN", "program": "dft", "energy_above_hull_meV_per_atom": 0, "magnetic_order": "ferromagnetic", "kind_of_order_is_decided_in_this_method": false}, "notes_on_the_results": {"notes": ["In r²SCAN+U (U = 1.7 eV on Mn) the crystal is a metal. Here it's relaxed and cut without the U, which our slabs keep only for closed shells, or for magnets with a clear gap. The slab's d or f electrons may still have settled in other orbitals than the crystal's, which isn't checked directly.", "Another cut of this face gives 1.73 J/m², as the mean of its two sides.", "The remaining notes are on the crystal's structure and ground state.", "The magnetic order is undecided, since the lowest states are too close to rank with confidence.", "The gap depends on the order: in r²SCAN and on the same k-points, another state, with opposed spins and no net moment, has a gap of 0.89 eV."]}, "run_times": {"this_property": ["The learned potential PET-OMat, first guess at the structure, which DFT may not use (18 atoms): 13 s on 4 vCPUs (AMD EPYC).", "The learned potential PET-OMat, screening and relaxations of candidate slabs, 4 runs (at most 96 atoms): from 98 s (1 face) to 6.1 min (12 faces) on 16 vCPUs (AMD EPYC), summing to 13 min.", "r²SCAN relaxation in a fixed cell, 6 runs (spin-polarised, cell with vacuum): from 3.0 min (36 atoms, 49 k-points, 7 steps) to 8.4 min (72 atoms, 28 k-points, 8 steps) on 16 vCPUs (AMD EPYC), summing to 30 min.", "r²SCAN single point, 12 runs (spin-polarised): from 2.6 min (18 atoms, 980 k-points) to 6.9 min (72 atoms, 55 k-points, cell with vacuum) on 16 vCPUs (AMD EPYC), summing to 57 min.", "r²SCAN single point with band energies (72 atoms, 44 k-points, bands at 18 k-points, spin-polarised, cell with vacuum): 9.1 min on 16 vCPUs (AMD EPYC).", "Together these used 29 vCPU-hours.", "These runs were for 6 cuts of its faces together."]}}